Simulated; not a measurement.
{"formula": "Ba4RhSbO8", "space_group": "Cmmm", "property": "dielectric response", "method": {"name": "r²SCAN perturbation theory, at 0 K", "program": "dft", "known_error": "In our tests against measurements, in r²SCAN, electronic permittivities under 5, in transition metals' compounds, were typically 10% off (4 crystals), and static ones under 20 were 4% off (85, mostly measured at room temperature)."}, "notes": ["In our tests on crystals that have gaps under 1.5 eV and no Pb or Bi, the electronic permittivity was up to 40% off.", "The indices and the reflectance, at normal incidence, hold well below the gap and above the vibrations, and the polarisability is by Clausius and Mossotti's relation. A single permittivity is a mean over directions, and the single index and the reflectance follow from the mean electronic permittivity. The principal indices are listed lowest first, and the birefringence is their spread.", "Tensors have x along a and y in the plane of a and b, and a Born tensor is that of the atom at its site's listed position, with a row for each direction of the field. An element's sites are numbered in the structure's order.", "The listed frequencies are harmonic, at Γ and transverse, with each degenerate set given once. Stability away from Γ wasn't calculated.", "The values leave out spin–orbit coupling."], "caution": "Some of these results are doubtful; see the notes after them.", "values": {"static_permittivity": 14.8, "electronic_permittivity": 4.64, "ionic_permittivity": 10.1, "refractive_index": 2.15, "principal_refractive_indices": [2.143, 2.15, 2.17], "birefringence": 0.027, "reflectance_below_the_gap": 0.134, "electronic_polarisability_Å3_per_formula_unit": 28.9, "static_permittivity_tensor": [[15.8, 0, 0], [0, 12.8, 0], [0, 0, 15.7]], "electronic_permittivity_tensor": [[4.59, 0, 0], [0, 4.71, 0], [0, 0, 4.62]], "born_charges_e": [{"site": "Ba1", "mean": 2.78, "tensor": [[2.78, 0, 0], [0, 3.1, 0], [0, 0, 2.46]]}, {"site": "Ba2", "mean": 2.74, "tensor": [[2.57, 0, 0], [0, 2.78, 0], [0, 0, 2.88]]}, {"site": "Rh", "mean": 2.59, "tensor": [[2.73, 0, 0], [0, 2.14, 0], [0, 0, 2.89]]}, {"site": "Sb", "mean": 5.41, "tensor": [[6.27, 0, 0], [0, 3.88, 0], [0, 0, 6.08]]}, {"site": "O1", "mean": -2.38, "tensor": [[-1.85, 0, 0], [0, -3.44, 0], [0, 0, -1.84]]}, {"site": "O2", "mean": -2.33, "tensor": [[-2.2, 0, 0], [0, -2.6, 0], [0, 0, -2.18]]}, {"site": "O3", "mean": -2.41, "tensor": [[-2.9, 0, -1.11], [0, -1.42, 0], [-1.13, 0, -2.91]]}], "infrared_active_frequencies_cm-1": [95, 107, 108, 137, 144, 158, 214, 218, 227, 257, 258, 294, 298, 331, 332, 338, 408, 553, 593, 602], "permittivity_that_each_adds": [0.34, 0.85, 0.0, 1.41, 0.94, 1.42, 0.03, 0.02, 0.0, 0.0, 0.02, 1.43, 1.38, 0.54, 0.16, 0.15, 0.52, 0.19, 0.37, 0.35], "other_optical_frequencies_cm-1": [82, 90, 115, 119, 120, 126, 138, 157, 167, 219, 229, 249, 335, 336, 355, 478, 537, 623, 740], "highest_polar_longitudinal_frequency_cm-1": 691}, "structure": {"cell": {"a": 5.76, "b": 13.321, "c": 5.76}, "sites": [["Ba", "4i", 0, 0.3535, 0], ["Ba", "4j", 0, 0.144, 0.5], ["Rh", "2a", 0, 0, 0], ["Sb", "2c", 0.5, 0, 0.5], ["O", "4i", 0, 0.158, 0], ["O", "4j", 0, 0.3509, 0.5], ["O", "8o", 0.2535, 0, 0.2576]], "relaxed_in": "r²SCAN", "starting_structure": "a guess, made by putting other elements into another crystal's structure, and relaxing or resizing it with learned potentials"}, "ground_state": {"method": "r²SCAN", "program": "dft", "energy_above_hull_meV_per_atom": 0, "magnetic_order": "none"}, "notes_on_the_results": {"notes": ["The least direct gap is only 0.74 eV in r²SCAN, whose gaps are usually too narrow, so the electronic permittivity and the figures that grow with it may be too large. In our tests r²SCAN's ε∞ was 7% above measurement in GaAs, but 29% in Cu₂O, whose band edge has d states.", "Of the 10.1 that the ions add to the mean permittivity, 1.43 comes from the vibration at 294 cm⁻¹ (kinetic energy 74% O and 19% Rh), 1.42 from that at 158 cm⁻¹ (39% Ba, 25% Rh, 19% Sb and 17% O) and 1.41 from that at 137 cm⁻¹ (46% Ba, 29% Rh and 16% O). The lowest vibration that adds 0.1 or more is at 95 cm⁻¹ (87% Ba), and adds 0.34. The polar vibrations' mean frequency, weighted by what each adds and taken over inverse squares, is 174 cm⁻¹.", "The lowest optical vibration's kinetic energy is 96% Ba, and the highest one's 100% O.", "The structure's symmetry forbids piezoelectricity.", "The remaining notes are on the crystal's structure and ground state.", "In our tests on compounds of Rh, Ir, Pd, Pt or Au with oxygen or a halogen, so narrow a gap in r²SCAN was typically 45 to 65% narrower than HSE06's, which may itself be too wide."]}, "run_times": {"this_property": ["r²SCAN DFPT Γ-point phonons, permittivity and Born charges with their ground state (14 atoms, 200 k-points, further k-points of its own for the field's response): 98 s on 16 vCPUs (AMD EPYC)."]}}